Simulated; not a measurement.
{"formula": "LaBeTiN3", "space_group": "P2_1/m", "property": "Bader charges", "method": {"name": "r²SCAN, with Bader's analysis of the density", "program": "our DFT code", "known_error": "In our tests on over 100 crystals, our DFT code's and VASP's mean charges of an element differed by 0.01 e in the median, and by about 0.3 e at most, in perchlorates, where our DFT code's match a calculation with all the electrons."}, "notes": ["Sites are numbered by element in the order of the structure's list, and are given only where an element's atoms differ by 0.05 e or more.", "A Bader charge is not an oxidation state: in a salt it's usually smaller, and in an alloy it also counts how the atoms share the space.", "Our own script averages the atoms' charges, and gives any maximum of the density on a bond between two like atoms of a non-metal or metalloid to those atoms."], "values": {"mean_charges_e": {"La": 1.89, "Be": 1.7, "Ti": 2.07, "N": -1.89}, "charges_of_unlike_sites_e": {"N1": -1.85, "N2": -1.66, "N3": -2.16}, "mean_basin_volumes_Å3": {"La": 18.3, "Be": 1.5, "Ti": 7.5, "N": 14.4}}, "structure": {"cell": {"a": 6.796, "b": 3.158, "c": 6.878, "beta": 107.52}, "sites": [["La", "2e", 0.2101, 0.25, 0.2397], ["Be", "2e", 0.0859, 0.25, 0.6036], ["Ti", "2e", 0.6691, 0.25, 0.151], ["N", "2e", 0.1332, 0.25, 0.8603], ["N", "2e", 0.5448, 0.25, 0.8429], ["N", "2e", 0.8259, 0.25, 0.4655]], "relaxed_in": "r²SCAN", "starting_structure": "a calculated one from the Alexandria database"}, "ground_state": {"method": "r²SCAN", "program": "our DFT code", "energy_above_hull_meV_per_atom": 34, "magnetic_order": "none"}, "notes_on_the_results": {"notes": ["The remaining notes are on the crystal's structure and ground state.", "At its size, the gap in r²SCAN is typically 20 to 40% too narrow, by our tests, and can be under half the real one."]}, "run_times": {"this_property": ["Our DFT code, r²SCAN single point with Bader charges (12 atoms, 294 k-points): 31 s on 4 vCPUs (Intel Xeon)."]}}